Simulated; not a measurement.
{"formula": "Y10Sn3Sb3", "space_group": "P-62m", "property": "magnetic ground state among collinear orders", "method": {"name": "r²SCAN", "program": "dft", "known_error": "On metals with no moment on V to Ni or in an f shell in our tests, it told rightly whether a magnet has a net moment or is an antiferromagnet in 4 of 7, gave moments to 7 of 18 that have no magnetic order, and made weak magnets' moments several times too large. Its competing phases and elements may have used any of our builds. Put on one zero, their energies agreed within 0.13 meV per atom in nine of ten, but about one magnetic run in fifty ended in another state."}, "notes": ["The values leave out spin–orbit coupling."], "caution": "Some of these results are doubtful; see the notes after them.", "structure": {"cell": {"a": 8.96, "c": 6.474}, "sites": [["Y", "3f", 0.2431, 0, 0], ["Y", "3g", 0.7559, 0, 0.5], ["Y", "4h", "1/3", "2/3", 0.2505], ["Sn", "3f", 0.6088, 0, 0], ["Sb", "3g", 0.3898, 0, 0.5]], "relaxed_in": "r²SCAN", "starting_structure": "a calculated one from the Alexandria database"}, "values": {"magnetic_order": "none", "kind_of_order_is_decided_in_this_method": false, "net_moment_μB_per_formula_unit": 0.0, "list_of_orders": [{"order": "parallel spins", "energy_meV_per_magnetic_atom": -2.3}, {"order": "no moments", "energy_meV_per_magnetic_atom": 0}]}, "ground_state": {"method": "r²SCAN", "program": "dft", "energy_above_hull_meV_per_atom": 0}, "notes_on_the_results": {"notes": ["By their coarse meshes of k-points, the list's energies can be several meV off.", "The magnetic order is undecided, since the lowest states are too close to rank with confidence. One of them has a net moment of 1.1 μB per formula unit, and the values are for another.", "No state is clearly lower than this one, of those found from eight collinear starts. The list's distances and energies, per magnetic atom, are from rougher runs with fewer k-points, on the structure relaxed from parallel spins. With the full k-points, and relaxed only where that promised a gain, this state lies 0.1 meV per magnetic atom above parallel spins. That is so slight that the simpler state is shown by convention. The atoms that count as magnetic here are 2/5 of the Y."]}}